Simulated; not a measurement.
{"formula": "Ta3SeI3Br4", "space_group": "P3m1", "property": "refractive index and optical absorption", "method": {"name": "r²SCAN+rVV10 by independent particles, moved to HSE06's gap, without excitons, local fields, phonons or spin–orbit coupling", "program": "dft", "known_error": "In our tests on 54 crystals with direct gaps over 1.2 eV, it missed the refractive index measured below the gap by 3% on average, while Abbe numbers were about a quarter too high, and absorption near the edge was often only half the measured."}, "notes": ["Local fields would lower the index and the absorption most for light polarised perpendicular to its layers. In our tests on four layered semiconductors, that index less the one within the layers was 0.2 to 0.6 too high, so a large birefringence may be half the real one, and a small one many times too small or of the wrong sign. If p, d or f levels of I form a band edge, spin–orbit coupling mixes them, which can brighten a weak or forbidden transition, though not one that parity forbids.", "The onsets share the error of HSE06's gap. We have no test on such crystals, and in our tests on other compounds of early transition metals HSE06 was usually wider than the measured gap, mostly an edge of absorption, by 0.4 to 1.0 eV."], "caution": "Some of these results are doubtful; see the notes after them.", "structure": {"cell": {"a": 7.353, "c": 6.601}, "sites": [["Ta", "3d", 0.1307, 0.8693, 0], ["Se", "1a", 0, 0, 0.2862], ["I", "3d", 0.5024, 0.4976, 0.2384], ["Br", "1b", "1/3", "2/3", 0.7975], ["Br", "3d", 0.8335, 0.1665, 0.7453]], "relaxed_in": "r²SCAN+rVV10", "starting_structure": "a calculated one, made by putting other elements into a structure from the Materials Project or the Crystallography Open Database and relaxing it with the learned potential PET-OMat"}, "values": {"refractive_index_at_long_wavelengths": 2.72, "electronic_permittivity": 7.38, "refractive_index_at_589_nm": 2.77, "refractive_index_at_589_nm_by_polarisation": {"across c": 2.72, "along c": 2.86}, "birefringence_at_long_wavelengths": 0.403, "birefringence_at_589_nm": 0.141, "abbe_number": null, "onset_of_direct_absorption_at_1_per_μm_eV": 1.5, "onset_above_band_gap_eV": 0.0, "onset_of_direct_absorption_at_10_per_μm_eV": 1.77, "direct_absorption_at_589_nm_per_μm": 1.6, "efficiency_of_an_ideal_solar_cell_0.5_μm_thick_by_direct_absorption_percent": 31.5}, "ground_state": {"method": "r²SCAN+rVV10", "program": "dft", "energy_above_hull_meV_per_atom": 17, "magnetic_order": "none"}, "notes_on_the_results": {"notes": ["Every transition is moved up by 0.55 eV, which makes the least direct gap 1.50 eV, as in HSE06. That is also its band gap.", "The transition across r²SCAN+rVV10's least direct gap, at M, is weak: its Kane energy 2|p|²/m is 0.09 eV, as a mean over polarisations (0.11 across c and 0.03 along c). The first transition at that point whose mean Kane energy is 1 eV or more lies 2.48 eV higher.", "The polarisations' onsets lie close together: their spread, from where one reaches 1 per μm to where all do, is 0.01 eV.", "Up to 9 eV, the mean ε₂, smoothed by 0.1 eV, has 7 peaks, of which the lowest in energy and the most prominent are 3.4 at 1.8 eV, 3.3 at 2.8 eV, 7.9 at 4.1 eV and 8.2 at 6.8 eV.", "Light of 589 nm lies above the direct gap, so the index there is the real part of a complex one, which we haven't tested and which can change fast with the wavelength. The mean index rises by 0.3319 from 656 to 486 nm, for an Abbe number of 5.4, which doesn't count, since the crystal absorbs at or near those wavelengths.", "Sunlight (AM1.5G) offers 28.9 mA/cm² above the band gap of 1.50 eV, of which a film 500 nm thick on a mirror, with no reflection at its front, absorbs 28.3. With only the radiative loss of a perfect absorber with that gap, a film's efficiency would be 31.5%.", "The remaining notes are on the crystal's structure and ground state.", "At its size, the gap in r²SCAN+rVV10 is typically 20 to 40% too narrow, by our tests, and can be under half the real one."]}, "run_times": {"this_property": ["HSE06 single point with band energies (11 atoms, 4×4×4 k-mesh, bands at 5 k-points): 2.0 min on 16 vCPUs (Intel Xeon).", "r²SCAN+rVV10 single point with independent-particle optics (11 atoms, 150 k-points, 138 bands, k·p interpolation between the k-points): 59 s on 4 vCPUs (AMD EPYC).", "r²SCAN+rVV10 single point with independent-particle optics (11 atoms, 150 k-points, 1 k-point for the optics, 33 empty bands): 59 s on 4 vCPUs (Intel Xeon).", "Together these used 40 vCPU-minutes."]}}